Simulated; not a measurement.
{"formula": "Tl2CrO4", "space_group": "C2/m", "property": "relaxed structure and formation energy", "method": {"name": "r²SCAN", "program": "our DFT code", "known_error": "On oxides and halides in our tests, it missed measured formation enthalpies by 0.07 eV per atom and volumes by 1% on average. Its competing phases and elements may have used any of our builds. Put on one zero, their energies agreed within 0.13 meV per atom in nine of ten, but about one magnetic run in fifty ended in another state."}, "notes": ["The values with spin–orbit coupling rest on a further run, with no atom moved. All the others leave it out. In our tests on six compounds, our DFT code and VASP differed by 0.01 eV per atom on average in the coupling's effect on the formation energy.", "The hull is built from a list of measured and predicted phases of these elements, in the same method. Most of those were relaxed by a learned potential and then loosely by DFT, which in a few left the potential's cell as it was.", "In our tests the cohesive energies of 22 transition metals missed by 0.4 eV per atom on average, and a compound carries its elements' errors in proportion.", "Without spin–orbit coupling, which lowers free atoms of Tl, Pb, Bi and Po, the cohesive energy is too high.", "A label such as Tl1 counts that element's sites, in the structure's order.", "The formation energy is relative to hcp Tl, antiferromagnetic bcc Cr and O₂ molecules.", "The gap in r²SCAN is typically 20 to 30% too narrow, by our tests."], "structure": {"cell": {"a": 12.757, "b": 5.795, "c": 14.706, "beta": 113.42}, "sites": [["Tl", "4i", 0.0058, 0, 0.1331], ["Tl", "4i", 0.1225, 0, 0.6323], ["Tl", "4i", 0.3174, 0, 0.8875], ["Tl", "4i", 0.4228, 0, 0.6133], ["Cr", "4i", 0.2235, 0, 0.3615], ["Cr", "4i", 0.3604, 0, 0.1419], ["O", "4i", 0.1723, 0, 0.4475], ["O", "4i", 0.2264, 0, 0.0641], ["O", "4i", 0.3637, 0, 0.4136], ["O", "4i", 0.4432, 0, 0.0796], ["O", "8j", 0.1106, 0.2647, 0.7889], ["O", "8j", 0.1782, 0.2328, 0.2915]], "relaxed_in": "r²SCAN", "before_relaxation": {"source": "a measured one from the Crystallography Open Database", "space_group": "C2/m", "cell": {"a": 12.746, "b": 5.807, "c": 14.721, "beta": 113.52}, "sites": [["Tl", "4i", 0.0055, 0, 0.1301], ["Tl", "4i", 0.1181, 0, 0.6294], ["Tl", "4i", 0.3162, 0, 0.8857], ["Tl", "4i", 0.4227, 0, 0.6142], ["Cr", "4i", 0.2235, 0, 0.3606], ["Cr", "4i", 0.3596, 0, 0.141], ["O", "4i", 0.1716, 0, 0.4484], ["O", "4i", 0.2231, 0, 0.0639], ["O", "4i", 0.365, 0, 0.4137], ["O", "4i", 0.4407, 0, 0.0757], ["O", "8j", 0.1114, 0.2644, 0.7882], ["O", "8j", 0.1777, 0.2356, 0.2909]]}}, "values": {"formation_energy_eV_per_atom": -1.543, "energy_above_hull_meV_per_atom": 0, "cohesive_energy_eV_per_atom": 4.26, "band_gap_eV": 2.41, "gap_is_direct": true, "least_direct_gap_eV": 2.41, "density_g_per_cm3": 6.99, "volume_Å3_per_atom": 17.82, "magnetic_order": "none", "formation_energy_with_spin_orbit_eV_per_atom": -1.49, "band_gap_with_spin_orbit_eV": 2.37, "least_direct_gap_with_spin_orbit_eV": 2.37, "dimensions_of_bonding": 3, "is_polar": false, "nearest_neighbours_Å": {"Cr–O": 1.64, "Tl–O": 2.64}, "neighbours": {"Tl1 and Tl2": "7 O at 2.69 to 3.22 Å [more O from 3.35 Å]", "Tl3": "8 O at 2.64 to 3.09 Å [1 more O at 3.24 Å]", "Tl4": "9 O at 2.73 to 3.16 Å", "Cr1 and Cr2": "4 O at 1.64 to 1.66 Å [CrO₄ tetrahedron]", "O1 and O2": "1 Cr at 1.64 Å and 4 Tl at 3.03 to 3.24 Å", "O3, O4, O5 and O6": "1 Cr at 1.64 to 1.66 Å and 4 Tl at 2.64 to 3.07 Å"}, "shortest_distances_of_other_pairs_Å": {"Tl–Cr": 3.4, "Tl–Tl": 3.58}, "lowest_mixture_of_other_formulas": [{"formula": "Tl2Cr2O7", "space_group": "P-1", "share_of_atoms": 0.471, "formation_energy_eV_per_atom": -1.629, "structure_is_from": "the Materials Project"}, {"formula": "Tl3CrO4", "space_group": "Imm2", "share_of_atoms": 0.457, "formation_energy_eV_per_atom": -1.35, "structure_is_by_analogy": true}, {"formula": "Tl2O3", "space_group": "Ia-3", "share_of_atoms": 0.071, "formation_energy_eV_per_atom": -0.783, "structure_is_from": "the Materials Project"}], "energy_above_that_mixture_meV_per_atom": -102}, "measured": ["Measured at 292 K: a = 12.746 Å, b = 5.807 Å, c = 14.721 Å and β = 113.52° (Fábry et al., Acta Crystallographica C, 2010; COD 2017648). The relaxed volume is 0.1% smaller. In the measured cell, the relaxed fractional coordinates put every atom within 0.06 Å of its measured place.", "Measured on Tl2CrO4 (Pnma): density 6.91 g/cm³.", "Measured on Tl2CrO4 (Pnma): formation enthalpy -225.8 kcal/mol (298 K).", "Measured on Tl2CrO4 (orthorhombic, Pnma): formation enthalpy -957 kJ/mol (298 K).", "Measured: volume 17.84 Å³/atom (292 K, diffraction)."], "notes_on_the_results": {"notes": ["DFT reaches this structure both by itself and after a learned potential has taken the relaxation's first steps. No distortion of lower symmetry was looked for, except any that an order of spins or orbitals brings, so the crystal may be unstable against one.", "Through its 7 to 9 O, each Tl shares faces with 0 to 2 Tl, edges with 5 to 10 Tl and 2 to 4 Cr, and corners with 4 Tl and 1 to 4 Cr. Through its 4 O, Cr1 shares edges with 6 Tl, and corners with 4 Tl. Through its 4 O, Cr2 shares edges with 5 Tl, and corners with 5 Tl.", "Another structure of this formula, a measured one (COD 1525744) in space group Pnma, lies 1 meV per atom above the crystal, which counts as a tie, and has nearly the same volume.", "The relaxed crystal is itself among the listed phases, one from the Materials Project, and the Materials Project or the COD lists a sample in its space group.", "No moments survive from a start with parallel spins.", "The band gap is direct, at Γ."]}, "run_times": {"relaxation_and_ground_state": ["The learned potential PET-OMat, first guess at the structure, which DFT may not use (28 atoms): 12 s on 4 vCPUs (AMD EPYC).", "Our DFT code, r²SCAN single point, 2 runs (28 atoms, 25 k-points, spin-polarised): 11 to 12 s each on 16 vCPUs (AMD EPYC).", "Our DFT code, r²SCAN single point (28 atoms, 15 k-points): 13 s on 4 vCPUs (AMD EPYC).", "Our DFT code, r²SCAN relaxation, 5 runs (28 atoms): from 9 s (25 k-points, 2 steps) to 37 s (25 k-points, 10 steps) on 16 vCPUs (AMD EPYC), summing to 83 s.", "Our DFT code, r²SCAN single point with band energies, 2 runs (28 atoms, 25 k-points): 8 s (bands at 12 k-points) and 16 s (bands at 61 k-points) on 16 vCPUs (AMD EPYC).", "Our DFT code, r²SCAN+SOC single point with band energies (28 atoms, 15 k-points, bands at 11 k-points): 24 s on 16 vCPUs (AMD EPYC).", "Together these used 43 vCPU-minutes."]}}